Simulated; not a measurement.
{"formula": "Zr3Ti4", "space_group": "P6_3/m", "property": "relaxed structure and formation energy", "method": {"name": "r²SCAN", "program": "dft", "known_error": "On alloys and other crystals with few anions or none in our tests, it missed measured formation enthalpies by 0.05 eV per atom and volumes by 1.5% on average. Its competing phases and elements may have used any of our builds. Put on one zero, their energies agreed within 0.13 meV per atom in nine of ten, but about one magnetic run in fifty ended in another state."}, "notes": ["A learned potential took the relaxation's first steps, and DFT finished it. No distortion of lower symmetry was looked for, except any that an order of spins or orbitals brings, so the crystal may be unstable against one.", "The hull is built from a list of measured and predicted phases of these elements, in the same method. Most of those were relaxed by a learned potential and then loosely by DFT, which in a few left the potential's cell as it was.", "In our tests the cohesive energies of 22 transition metals missed by 0.4 eV per atom on average, and a compound carries its elements' errors in proportion.", "The states at the Fermi level are averaged over about 0.1 eV.", "A label such as Ti1 counts that element's sites, in the structure's order.", "The formation energy is relative to ω-Zr (lower in r²SCAN than its usual form) and ω-Ti (lower in r²SCAN than its usual form).", "Our list of phases has no other structure of this formula, so none was compared."], "structure": {"cell": {"a": 8.175, "c": 4.83}, "sites": [["Zr", "6h", 0.4611, 0.0955, 0.25], ["Ti", "2c", "1/3", "2/3", 0.25], ["Ti", "6h", 0.0474, 0.8239, 0.25]], "relaxed_in": "r²SCAN", "before_relaxation": {"source": "a calculated one from the Open Quantum Materials Database", "space_group": "P6_3/m", "cell": {"a": 8.141, "c": 4.832}, "sites": [["Zr", "6h", 0.4596, 0.0949, 0.25], ["Ti", "2c", "1/3", "2/3", 0.25], ["Ti", "6h", 0.0468, 0.8245, 0.25]]}}, "values": {"formation_energy_eV_per_atom": 0.05, "energy_above_hull_meV_per_atom": 50, "cohesive_energy_eV_per_atom": 5.07, "band_gap_eV": 0.0, "states_at_fermi_level_per_eV_per_atom": 1.1, "unenhanced_sommerfeld_coefficient_mJ_per_K2_per_mol_of_atoms": 2.59, "density_g_per_cm3": 5.53, "volume_Å3_per_atom": 19.97, "magnetic_order": "none", "dimensions_of_bonding": 3, "is_polar": false, "nearest_neighbours_Å": {"Ti–Ti": 2.89, "Zr–Ti": 2.98}, "neighbours": {"Zr": "8 Ti at 2.98 to 3.32 Å and 4 Zr (2 at 3.11 and 2 at 3.16 Å) [anticuboctahedron]", "Ti1": "9 Zr (6 at 3.03 and 3 at 3.12 Å) and 3 Ti at 3.18 Å [anticuboctahedron]", "Ti2": "7 Ti (2 at 2.89, 4 at 2.93 and 1 at 3.18 Å) and 5 Zr at 2.98 to 3.32 Å [anticuboctahedron]"}, "lowest_mixture_of_other_formulas": [{"formula": "Ti", "share_of_atoms": 0.571}, {"formula": "Zr", "share_of_atoms": 0.429}], "energy_above_that_mixture_meV_per_atom": 50}, "notes_on_the_results": {"notes": ["The relaxed crystal is itself among the listed phases, one from OQMD.", "No lower state came from starting with parallel or opposed spins."]}, "run_times": {"relaxation_and_ground_state": ["The learned potential PET-MAD, first guess at the structure, which DFT may not use (14 atoms): 9 s on 4 vCPUs (AMD EPYC).", "r²SCAN single point, 3 runs (14 atoms): from 11 s (200 k-points, light settings) to 21 s (45 k-points, spin-polarised) on 4 vCPUs (AMD EPYC), summing to 47 s.", "r²SCAN single point, 12 runs: from 9 s (14 atoms, 360 k-points) to 79 s (28 atoms, 144 k-points, spin-polarised, light settings) on 16 vCPUs (AMD EPYC), summing to 4.2 min.", "r²SCAN relaxation (14 atoms, 200 k-points, 5 steps): 15 s on 16 vCPUs (AMD EPYC).", "r²SCAN single point with band energies (14 atoms, 200 k-points, bands at 108 k-points): 14 s on 16 vCPUs (AMD EPYC).", "Together these used 79 vCPU-minutes."]}}